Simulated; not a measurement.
{"formula": "Lu2FeTiO6", "space_group": "P-1", "property": "band gap", "method": {"name": "HSE06, without phonons or spin–orbit coupling", "program": "dft", "known_error": "In our tests on 44 magnetic insulators of 3d metals, HSE06 missed the measured gap, mostly an edge of absorption, by 0.7 eV on average, and was usually too wide."}, "notes": ["Whether the gap is direct is judged in the zone of the magnetic cell, which is twice as large as the crystal's primitive cell and folds its bands.", "Excitations within a partly filled d shell can absorb light far below this gap.", "The remaining notes are on the crystal's structure and ground state.", "r²SCAN+U can choose the wrong magnetic order, or give one to a crystal that really has none."], "caution": "The crystal's structure or ground state is in some doubt; see the notes after the results.", "structure": {"cell": {"a": 5.483, "b": 5.48, "c": 5.475, "alpha": 91.3, "beta": 119.12, "gamma": 119.12}, "sites": [["Lu", "2i", 0.4422, 0.7217, 0.1648], ["Fe", "1a", 0, 0, 0], ["Ti", "1g", 0, 0.5, 0.5], ["O", "2i", 0.0847, 0.3686, 0.229], ["O", "2i", 0.1423, 0.2912, 0.762], ["O", "2i", 0.4695, 0.8468, 0.7585]], "relaxed_in": "r²SCAN+U (U = 2.5 eV on Fe and 1.4 eV on Ti)", "starting_structure": "a calculated one from the Alexandria database"}, "values": {"band_gap_eV": 2.58, "gap_type": "direct", "least_direct_gap_eV": 2.58, "sizes_of_the_largest_moments_within_atomic_spheres_μB": {"Fe": 3.44}}, "ground_state": {"method": "r²SCAN+U", "program": "dft", "energy_above_hull_meV_per_atom": 90, "band_gap_eV": 1.99, "magnetic_order": "antiferromagnetic"}, "notes_on_the_results": {"notes": ["The remaining notes are on the crystal's structure and ground state.", "The lowest calculated mixture of competing phases rests on the fitted energy of Fe, with which that metal's compounds are usually off by 0.1 eV for each of its atoms, and seldom by over 0.3. Alloys and other metal-rich compounds of Fe are left out in r²SCAN+U, and one of them might lower the mixture."]}, "run_times": {"this_property": ["HSE06 single point with band energies (20 atoms, 32 k-points, bands at 1 k-point, spin-polarised): 58 s on 16 vCPUs (AMD EPYC)."]}}